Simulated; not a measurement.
{"reaction": "SiH3(nBu) → SiH3 + nBu", "what": "Loss of nBu from butylsilane as a radical, in the gas", "ligands": {"nBu": "butyl"}, "about": "Each species is calculated as one uncharged molecule in vacuum, in its lowest form found, whatever its form in a real solid, liquid or vapour. Molecules are chosen to fill series, and some have never been made.", "series": ["Loss of X from SiH3X as a radical, in the gas", "Loss of nBu from Si(nBu)Z3 as a radical, in the gas"], "method": {"program": "The DFT code, in Gaussian basis sets, with all electrons and scalar relativity (X2C).", "structures": "Shapes, conformers and spins were searched with the learned potential OrbMol-v2. The lowest few of each spin were then relaxed in PBE0-D3(BJ), which also gave the harmonic vibrations. That used x2c-TZVPPall on C and H, and the energies' basis on other atoms.", "energies": "Single points on those structures, each with a search for lower electronic states, in x2c-TZVPPall (quadruple zeta from K on) with added diffuse functions, and with no counterpoise correction. Open shells are unrestricted, and so is a singlet where that lowers it. Each species has the spin that is lowest in ωB97M-V, which is the main method. ωB97M(2) is a double hybrid.", "CCSD(T)": "On restricted Hartree–Fock orbitals, in x2c-TZVPPall, plus MP2's change on going to x2c-QZVPPall with added diffuse functions. Hf to Hg instead have cc-pwCVTZ-PP and cc-pwCVQZ-PP, with core potentials. The valence is correlated, with any shells just under it, and the rest is frozen. It isn't extrapolated to a complete basis.", "thermal_terms": "An ideal gas at 1 bar, of rigid rotors with PBE0-D3(BJ)'s unscaled harmonic vibrations. The entropy of modes under about 100 cm⁻¹ is damped by Grimme's formula. Only one conformer counts, so entropies and free energies of floppy molecules are rough. All the methods share these terms, and the spin–orbit shift.", "charges_and_bond_orders": "Intrinsic charges and spin populations come from the DFT code's own form of intrinsic atomic orbitals, and bond orders are Wiberg–Mayer indices in similar orbitals.", "spin_orbit_coupling": "Only degenerate radicals' first-order lowering is counted, from their PBE0 orbitals, or for a free atom from the DFT code's built-in PBE atom."}, "check_against_measurements": "On 36 measured main-group bond enthalpies (nearly all to H, halogens or alkyls, and none of them to Ga or In), ωB97M-V is off by a mean of 10 kJ/mol (3.1%), and passes the marks that were set beforehand. Its changes between like molecules are 18% off, and 40 of the 40 clear ones have the right sign. The other methods' mean errors are PBE0-D3(BJ) 4.7% on 39, r²SCAN-D4 5.4% on 39, ωB97M(2) 3.3%, CCSD(T) 3.3% on 38. Cases that the two ωB97M functionals were probably fitted to don't count for those.", "check_of_the_search": "Of 139 random reactions that were searched again, with 2.5 times the effort and other random starts, 0 of 263 species and 2 of 32 saddles came out over 4 kJ/mol lower. The largest fall in a barrier was 41 kJ/mol (13%). The reaction enthalpies moved by a mean of 0.1 kJ/mol (0.04%). That leaves out 1 whose repeat hadn't ended.", "products_less_reactants": {"enthalpy_at_298_K_kJ_per_mol": {"ωB97M-V": 360.5, "PBE0-D3(BJ)": 340.9, "r²SCAN-D4": 323.1, "ωB97M(2)": 362.1, "CCSD(T)": 353.9}, "agreement": "The 5 values agree on its sign. They span 39 kJ/mol, or 11% of ωB97M-V's.", "its_parts_kJ_per_mol": {"ωB97M-V electronic energy": 378.3, "spin–orbit shift": 0.0, "PBE0-D3(BJ) zero-point energy": -23.5, "heating to 298 K": 5.8}, "PBE0-D3(BJ)_entropy_at_298_K_J_per_mol_K": 178, "ωB97M-V_Gibbs_energy_at_1_bar_kJ_per_mol": {"298 K": 307, "500 K": 271, "700 K": 234}, "D3(BJ)_dispersion's_part_of_PBE0's_value_kJ_per_mol": 8.0}, "the_broken_bond_in_PBE0-D3(BJ)": {"ligand": "nBu", "distances_Å": {"Si–C": 1.875}, "bond_order": 0.93, "relaxed_force_constant_N_per_m": 281, "ligand's_intrinsic_charge_e": -0.25, "ligand's_Bader_charge_e": -0.67, "electronic_energy_to_part_the_unrelaxed_fragments_kJ_per_mol": 395, "their_relaxation_afterwards_kJ_per_mol": {"the rest": -2, "the ligand": -36}}, "ceilings_on_the_rate": {"method": "A rough ceiling, as no path was searched: the equilibrium constant, times the rate at which the two products would rejoin if every collision of hard spheres 5 Å across did so, and at most kT/h. A barrier to rejoining, a change of spin or the need to line up makes the real rate lower, perhaps by powers of ten. It's the forward rate alone, in the high-pressure limit, so a small molecule at a reactor's pressure can be far slower, and a surface far faster. The rates aren't checked against measurements, and an error of 10 kJ/mol changes one 8-fold at 300 °C. The methods share their entropies, whose error can be tenfold too, and isn't in the spread.", "200 °C": {"log10_of_the_rate_per_s": {"ωB97M-V": -20.5, "PBE0-D3(BJ)": -18.3, "r²SCAN-D4": -16.4, "ωB97M(2)": -20.7, "CCSD(T)": -19.8}, "spread_across_methods_in_powers_of_ten": 4.3, "in_ωB97M-V": {"set_by": "the products' parting", "ΔH_kJ_per_mol": 361, "log10_of_the_prefactor_of_exp(−ΔH/RT)_per_s": 19.4}}, "300 °C": {"log10_of_the_rate_per_s": {"ωB97M-V": -13.6, "PBE0-D3(BJ)": -11.8, "r²SCAN-D4": -10.2, "ωB97M(2)": -13.7, "CCSD(T)": -13.0}, "spread_across_methods_in_powers_of_ten": 3.6, "in_ωB97M-V": {"set_by": "the products' parting", "ΔH_kJ_per_mol": 361, "log10_of_the_prefactor_of_exp(−ΔH/RT)_per_s": 19.3}}, "400 °C": {"log10_of_the_rate_per_s": {"ωB97M-V": -8.7, "PBE0-D3(BJ)": -7.2, "r²SCAN-D4": -5.8, "ωB97M(2)": -8.8, "CCSD(T)": -8.2}, "spread_across_methods_in_powers_of_ten": 3.0, "in_ωB97M-V": {"set_by": "the products' parting", "ΔH_kJ_per_mol": 360, "log10_of_the_prefactor_of_exp(−ΔH/RT)_per_s": 19.3}}}, "species": [{"species": "SiH3(nBu)", "name": "butylsilane", "formula": "C4H12Si", "spin": "singlet", "starts_relaxed": {"by the learned potential": 32, "by DFT, until clearly higher": 3}, "in_PBE0-D3(BJ)": {"bonds_to_the_centre": [{"ligand": "H", "count": 3, "distances_Å": {"Si–H": 1.489}, "bond_order": 0.96, "relaxed_force_constant_N_per_m": 278, "ligand's_intrinsic_charge_e": -0.13}, {"ligand": "nBu", "count": 1, "distances_Å": {"Si–C": 1.875}, "bond_order": 0.93, "relaxed_force_constant_N_per_m": 281, "ligand's_intrinsic_charge_e": -0.25}], "angles_degrees": {"C–Si–H": [110, 111], "H–Si–H": [108]}, "centre's_charge_e": {"intrinsic": 0.64, "Bader": 2.71}, "dipole_moment_D": 0.98, "highest_filled_level_eV": -8.36, "orbital_gap_eV": 8.18, "zero_point_energy_kJ_per_mol": 385.5, "entropy_at_298_K_J_per_mol_K": 358, "strongest_harmonic_infrared_bands_[cm⁻¹,km/mol]": [[927, 243], [947, 77], [2207, 331], [3042, 48], [3116, 83]], "atoms_Å": "Si 0.000 0.000 0.000; H -1.295 -0.734 -0.005; H 0.737 -0.377 1.237; H 0.796 -0.446 -1.175; C -2.160 4.372 2.277; C -1.350 3.868 1.095; C -1.111 2.367 1.138; C -0.298 1.850 -0.045; H -1.655 4.156 3.221; H -3.142 3.894 2.313; H -2.319 5.451 2.225; H -0.383 4.382 1.062; H -1.860 4.122 0.160; H -2.078 1.852 1.174; H -0.603 2.112 2.075; H -0.803 2.096 -0.986; H 0.674 2.356 -0.084"}}, {"species": "SiH3", "name": "silyl radical", "formula": "H3Si", "spin": "doublet", "⟨S²⟩_in_ωB97M-V": 0.751, "starts_relaxed": {"by the learned potential": 16, "by DFT, until clearly higher": 3}, "in_PBE0-D3(BJ)": {"bonds_to_the_centre": [{"ligand": "H", "count": 3, "distances_Å": {"Si–H": 1.485}, "bond_order": 0.98, "relaxed_force_constant_N_per_m": 282, "ligand's_intrinsic_charge_e": -0.1}], "angles_degrees": {"H–Si–H": [111]}, "centre's_charge_e": {"intrinsic": 0.3, "Bader": 2.0}, "centre's_intrinsic_spin_population": 1.01, "dipole_moment_D": 0.01, "highest_filled_level_eV": -6.4, "orbital_gap_eV": 3.84, "zero_point_energy_kJ_per_mol": 55.4, "entropy_at_298_K_J_per_mol_K": 217, "strongest_harmonic_infrared_bands_[cm⁻¹,km/mol]": [[746, 54], [925, 114], [2195, 7], [2235, 209]], "atoms_Å": "Si 0.000 0.000 0.000; H 1.078 -0.775 -0.666; H 0.330 1.447 0.047; H -0.283 -0.531 1.358"}}, {"species": "nBu", "name": "butyl radical", "formula": "C4H9", "smiles": "[CH2]CCC", "spin": "doublet", "⟨S²⟩_in_ωB97M-V": 0.753}], "run_times": ["search over shapes, conformers and spins, with the learned potential OrbMol-v2, 3 runs (4 to 17 atoms): 11 to 37 s each on 4 vCPUs (AMD EPYC).", "PBE0-D3(BJ) relaxations and vibrations, in the DFT code (17 atoms): 88 s on 8 vCPUs (AMD EPYC).", "single points in four functionals, with PBE0's charges and bond orders, in the DFT code (17 atoms): 48 s on 8 vCPUs (AMD EPYC).", "PBE0-D3(BJ) relaxations and vibrations, in the DFT code, 2 runs (4 to 13 atoms): 10 to 25 s each on 4 vCPUs (AMD EPYC).", "single points in four functionals, with PBE0's charges and bond orders, in the DFT code, 2 runs (4 to 13 atoms): 11 to 35 s each on 4 vCPUs (AMD EPYC).", "CCSD(T) in a triple-zeta basis, and MP2 in a quadruple-zeta one, in the DFT code (17 atoms): 53 s on 16 vCPUs (AMD EPYC).", "CCSD(T) in a triple-zeta basis, and MP2 in a quadruple-zeta one, in the DFT code (4 atoms): 4 s on 4 vCPUs (AMD EPYC).", "CCSD(T) in a triple-zeta basis, and MP2 in a quadruple-zeta one, in the DFT code (13 atoms): 103 s on 8 vCPUs (AMD EPYC).", "PBE0-D3(BJ) single points of the two unrelaxed fragments, in the DFT code (4 atoms): 4 s on 4 vCPUs (AMD EPYC)."]}